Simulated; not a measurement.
{"formula": "Sr2MnCmO6", "space_group": "P2_1/c", "property": "electric field gradients and quadrupole couplings", "method": {"name": "r²SCAN+U (U = 1.7 eV on Mn)", "program": "dft", "known_error": "In our tests on 74 crystals, none a known magnet or with a U, 83 quadrupole couplings lay typically 10% from the measured ones, but small ones can be far off, and in four salts with nearly degenerate d orbitals Fe's Mössbauer splittings were mostly 1.6 to 3 times too large."}, "notes": ["The gradients are for atoms at rest. Vzz is the tensor's principal value of largest size. A coupling is the size of eQVzz/h, for the isotope's tabulated quadrupole moment Q (Stone, IAEA, INDC(NDS)-0833, 2021). A site's number counts its element's sites in the structure's order.", "Spin–orbit coupling is left out, which can move the gradients at and beside Cm. In our tests it moved some heavy elements' by next to nothing, and Bi's in Bi₂Se₃ by over half.", "The gradients are those of the magnetic state, whose order, uneven filling of the orbitals or slight distortion can give a site a gradient or an asymmetry that the structure's symmetry forbids. Where it makes a site's atoms differ, the largest is given. An NQR line leaves out the hyperfine field of that order, which would split it.", "The remaining notes are on the crystal's structure and ground state.", "Nearly all the compounds of Cm from which the hull is built are copies of like elements' compounds, so a missing competing phase is likelier than usual.", "r²SCAN+U can choose the wrong magnetic order, or give one to a crystal that really has none."], "caution": "Some of these results are doubtful; see the notes after them.", "structure": {"cell": {"a": 5.767, "b": 5.731, "c": 9.876, "beta": 125.17}, "sites": [["Sr", "4e", 0.2419, 0.0222, 0.7478], ["Mn", "2a", 0, 0, 0], ["Cm", "2d", 0.5, 0, 0.5], ["O", "4e", 0.1726, 0.2399, 0.4659], ["O", "4e", 0.2229, 0.7096, 0.4657], ["O", "4e", 0.2987, 0.0102, 0.2341]], "relaxed_in": "r²SCAN+U (U = 1.7 eV on Mn)", "starting_structure": "a guess, made by putting other elements into another crystal's structure, with its cell estimated from like compounds, by learned potentials and a fit to DFT's volumes"}, "values": {"sites": {"Sr": {"Vzz_1e21_V_per_m2": -3.87, "asymmetry": 0.45, "isotope": "87Sr", "quadrupole_coupling_size_MHz": 28.6, "highest_NQR_line_MHz": 4.68}, "Mn": {"Vzz_1e21_V_per_m2": 0.44, "asymmetry": 0.48, "Vzz_axis": "towards a neighbouring O", "isotope": "55Mn", "quadrupole_coupling_size_MHz": 3.54, "highest_NQR_line_MHz": 1.02}, "Cm": {"Vzz_1e21_V_per_m2": null}, "O1": {"Vzz_1e21_V_per_m2": 7.16, "asymmetry": 0.13, "isotope": "17O", "quadrupole_coupling_size_MHz": 4.43, "highest_NQR_line_MHz": 1.33}, "O2": {"Vzz_1e21_V_per_m2": 7.16, "asymmetry": 0.1, "isotope": "17O", "quadrupole_coupling_size_MHz": 4.43, "highest_NQR_line_MHz": 1.33}, "O3": {"Vzz_1e21_V_per_m2": 7.43, "asymmetry": 0.05, "isotope": "17O", "quadrupole_coupling_size_MHz": 4.6, "highest_NQR_line_MHz": 1.38}}}, "ground_state": {"method": "r²SCAN+U", "program": "dft", "energy_above_hull_meV_per_atom": 54, "magnetic_order": "ferromagnetic"}, "notes_on_the_results": {"notes": ["In 10²¹ V/m², Vzz comes out as −6.67 (asymmetry 0.66) at Cm. That isn't given as a value, since the f shell may be partly filled, and this calculation can't be relied on for which of its orbitals are filled.", "By Löwdin's projections, Mn's d orbitals hold 4.96 electrons, and dxy + dx²−y² − (dxz + dyz)/2 − dz² is 0.00, with z along the axis of Vzz. These counts move charge from anions to cations, so they compare only between sites with like neighbours, and to about 0.03 electron. A positive imbalance makes Vzz more positive, but uneven p orbitals, which aren't counted, often outweigh it.", "At Sr, O1, O2 and O3, a coarser mesh of k-points may change the gradient by up to a quarter, or by 0.04 × 10²¹ V/m² where it is small.", "The remaining notes are on the crystal's structure and ground state.", "The electrons with a U may settle in several states, and this is the lowest that a search found in this cell.", "The crystal comes out as a metal with its U, which suits insulators: a U favours moments, and an order of charges or orbitals that would open a gap can be missed."]}, "run_times": {"this_property": ["r²SCAN+U single point with electric field gradients, 2 runs (20 atoms, spin-polarised): 2.3 min (350 k-points) and 13 min (756 k-points) on 16 vCPUs (Intel Xeon).", "r²SCAN+U single point (20 atoms, 336 k-points, spin-polarised): 1.9 min on 16 vCPUs (Intel Xeon).", "Together these used 4.7 vCPU-hours."]}}